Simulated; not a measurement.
{"formula": "ScZr2Ga2", "space_group": "P4/mbm", "property": "electric field gradients and quadrupole couplings", "method": {"name": "r²SCAN", "program": "dft", "known_error": "In our tests on 74 crystals, none a known magnet or with a U, 83 quadrupole couplings lay typically 10% from the measured ones, but small ones can be far off, and in four salts with nearly degenerate d orbitals Fe's Mössbauer splittings were mostly 1.6 to 3 times too large."}, "notes": ["The gradients are for atoms at rest. Vzz is the tensor's principal value of largest size. A coupling is the size of eQVzz/h, for the isotope's tabulated quadrupole moment Q (Stone, IAEA, INDC(NDS)-0833, 2021).", "The gradients are those of the magnetic state, whose order, uneven filling of the orbitals or slight distortion can give a site a gradient or an asymmetry that the structure's symmetry forbids. Where it makes a site's atoms differ, the largest is given. An NQR line leaves out the hyperfine field of that order, which would split it."], "caution": "Some of these results are doubtful; see the notes after them.", "structure": {"cell": {"a": 7.249, "c": 3.811}, "sites": [["Sc", "2a", 0, 0, 0], ["Zr", "4h", 0.175, 0.675, 0.5], ["Ga", "4g", 0.3764, 0.8764, 0]], "relaxed_in": "r²SCAN", "starting_structure": "a calculated one from the Alexandria database"}, "values": {"sites": {"Sc": {"Vzz_1e21_V_per_m2": 2.3, "asymmetry": 0.0, "isotope": "45Sc", "quadrupole_coupling_size_MHz": 12.2, "highest_NQR_line_MHz": 2.62}, "Zr": {"Vzz_1e21_V_per_m2": 5.53, "asymmetry": 0.13, "isotope": "91Zr", "quadrupole_coupling_size_MHz": 23.5, "highest_NQR_line_MHz": 7.03}, "Ga": {"Vzz_1e21_V_per_m2": -2.61, "asymmetry": 0.53, "Vzz_axis": "at right angles to c", "isotope": "69Ga", "quadrupole_coupling_size_MHz": 10.8, "highest_NQR_line_MHz": 5.65}}}, "ground_state": {"method": "r²SCAN", "program": "dft", "energy_above_hull_meV_per_atom": 9, "magnetic_order": "ferromagnetic"}, "notes_on_the_results": {"notes": ["By Löwdin's projections, Ga's p orbital along the axis of Vzz holds 0.99 electrons, and the two across it 0.86 each on average. These counts move charge from anions to cations, so they compare only between sites with like neighbours, and to about 0.03 electron. In our tests an imbalance of under 0.2 electron followed the gradient poorly.", "At Sc and Zr, a coarser mesh of k-points may change the gradient by up to a quarter, or by 0.04 × 10²¹ V/m² where it is small.", "The remaining notes are on the crystal's structure and ground state.", "DFT often gives a metal weak moments that the real one lacks, so this one's may not be real."]}, "run_times": {"this_property": ["r²SCAN single point with electric field gradients, 2 runs (10 atoms, spin-polarised): 48 s (980 k-points) and 56 s (1,920 k-points) on 16 vCPUs (AMD EPYC).", "r²SCAN single point (10 atoms, 500 k-points, spin-polarised): 35 s on 16 vCPUs (AMD EPYC).", "Together these used 37 vCPU-minutes."]}}